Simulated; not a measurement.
{"formula": "MgCdGe2As4", "space_group": "I-4", "property": "point defect", "of": {"defect": "Ge on Mg's site"}, "method": {"name": "HSE06 supercell at one k-point, with the atoms held where r²SCAN+rVV10 left them after a search in PBEsol, and corrected for its size", "program": "VASP 6.6.1, with our DFT code for the band gap and the permittivities, our DFT code for the step to the valence-band top, and pydefect 0.10.1 for the correction", "known_error": "This sort of defect wasn't checked systematically, but donors' levels deeper than 0.1 eV were 0.3 eV from measured ones on average, and anion vacancies' 0.5 eV. Any check of this hybrid's levels against measurement, here or in the notes, used r²SCAN's step from the supercell's highest filled level to the valence-band top. None was repeated with the hybrid's own step, which is used here. That step is calculated in our DFT code, and is taken to be the same in VASP."}, "notes": ["Charges from +2 to −2 were calculated, in a supercell of 48 atoms whose images lie 10.9 Å apart. There, at one mean-value k-point, away from Γ, VASP relaxed 18 defect structures with PBEsol, and then, with r²SCAN+rVV10, the best at each charge that the defect held. A relaxation stops, often at its first step in the second functional, once it is predicted to gain under 4 meV more in the first or 8 meV in the second, and that gain is counted. One that runs out of steps may have up to 50 meV left. The size correction (after Kumagai and Oba) uses a static permittivity of 13.7 to 13.9 by axis.", "Only the nearest neighbours are listed, so longer bonds may be left out."], "caution": "Some of these results are doubtful; see the notes after them.", "structure": {"cell": {"a": 5.949, "c": 11.142}, "sites": [["Mg", "2a", 0, 0, 0], ["Cd", "2c", 0, 0.5, 0.25], ["Ge", "2b", 0, 0, 0.5], ["Ge", "2d", 0, 0.5, 0.75], ["As", "8g", 0.2232, 0.2532, 0.6232]], "relaxed_in": "r²SCAN+rVV10", "starting_structure": "a calculated one from the Open Quantum Materials Database"}, "values": {"host_band_gap_eV": 1.11, "stable_charges": [2, 1, 0], "transition_levels": [{"charges": "+2/+1", "above_valence_band_eV": 0.73, "below_conduction_band_eV": 0.38}, {"charges": "+1/0", "above_valence_band_eV": 0.86, "below_conduction_band_eV": 0.25}]}, "ground_state": {"method": "r²SCAN+rVV10", "program": "our DFT code", "energy_above_hull_meV_per_atom": 6, "magnetic_order": "none"}, "notes_on_the_results": {"notes": ["VASP then ran HSE06 on three of the defect's structures and on the perfect cell, with the atoms held. Those are the states that were stable in r²SCAN or might become so, and the hybrid hasn't tested any other charge. The valence-band top is the perfect cell's highest level, moved by HSE06's own step from its k-point to the true top, and the gap of 1.1 eV is HSE06's by our DFT code. The step from the perfect cell's highest filled level to the valence-band top is 0.38 eV, by two HSE06 runs in our DFT code on r²SCAN+rVV10's structures: the perfect supercell at its one k-point, and the crystal's own cell on a k-mesh. Having only one k-point shifts that level, usually downwards through the exact exchange, and counting the step from it cancels that error.", "As the Fermi level rises through the gap, the defect's charge goes from +2 to +1, then 0. (+2/+1) lies 0.73 eV above the valence-band top and 0.38 eV below the conduction-band bottom. (+1/0) lies 0.86 eV above the valence-band top and 0.25 eV below the conduction-band bottom. No negative state was found to be stable in the gap.", "Counting from the valence-band top, the study from r²SCAN+rVV10's energies, in the same gap, has (+2/+1) at 0.64 eV; (+1/0) at 0.80 eV.", "At a charge of +2, it has 4 As at 2.52 Å, where Mg had 4 As at 2.60 Å. At a charge of +1, with one unpaired electron and 51% of the atoms' spin on one Ge and two As, it has 4 As at 2.55 Å, where Mg had 4 As at 2.60 Å. At a charge of 0, it has 4 As at 2.53 to 2.60 Å, where Mg had 4 As at 2.60 Å, and lies 0.3 Å off the site.", "The charge +1 is stable by only 0.07 eV, which is within this method's error, so it may not be stable at all.", "The remaining notes are on the crystal's structure and ground state.", "At its size, the gap in r²SCAN+rVV10 is typically 20 to 40% too narrow, by our tests, and can be under half the real one."]}, "run_times": {"this_property": ["Our DFT code, r²SCAN single point, 2 runs (8 atoms): 10 s (4×4×4 k-mesh) and 13 s (200 k-points) on 4 vCPUs.", "Our DFT code, r²SCAN single point with band energies, 3 runs (8 atoms): from 9 s (128 k-points, bands at 3 k-points) to 23 s (128 k-points, bands at 97 k-points) on 4 vCPUs, summing to 45 s.", "Our DFT code, HSE06 single point with band energies (8 atoms, 75 k-points, bands at 2 k-points): 60 s on 16 vCPUs (AMD EPYC).", "Our DFT code, r²SCAN DFPT Γ-point phonons, permittivity and Born charges with their ground state (8 atoms, 200 k-points, further k-points of its own for the field's response): 2.7 min on 16 vCPUs (AMD EPYC).", "pydefect, finite-size charge corrections, 20 runs: 2 to 3 s each on 4 vCPUs, summing to 52 s.", "Our DFT code, HSE06 single point of the perfect supercell for the step to the valence-band top (48 atoms, 1 k-point): 25 s on 16 vCPUs (Intel Xeon).", "Our DFT code, HSE06 single point with band edges for the step to the valence-band top (8 atoms, 125 k-points): 24 s on 16 vCPUs (Intel Xeon).", "Its runs, timed or not, include those on the perfect crystal, and the semilocal search for the defect's structures."]}}